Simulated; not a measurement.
{"subject": "Segregation of Ge to the coincidence interface of Mo(110) with TiN(001)", "series": ["Guests at the coincidence interface of Mo(110) with TiN(001), in which the guest changes", "Ge at the interfaces of Mo (bcc), in which the other material or the faces that meet changes"], "method": "Plane-wave PAW r²SCAN, at a cutoff of 510 eV, with no spin–orbit coupling, zero-point energy or entropy. The periodic cell has 150 sites and one guest for every 0.84 nm² of the interface, 8.2 Å from its images. Its size is fixed, and its second interface, whose atoms are held, is 13.4 Å away across the Mo. The learned potential PET-MAD proposed forms at the interface from 26 starts. r²SCAN relaxed 6 of those forms, mostly the likeliest to be lowest. The perfect crystal, in a cell of 128 sites, was searched likewise. The starts had the guest both on sites and in holes, and an atom that it replaces goes to the perfect crystal. A guest beside a vacancy wasn't tried, and a large one may lie lower there. Nor was it tried on the sites of the TiN or inside that, where it may lie lower. Relaxations ran to 0.015 eV/Å, looser than the program's default, on 5 k-points with a Gaussian smearing of 0.25 eV. Each energy is a single point on 30 k-points, at a smearing of 0.15 eV, with a search for lower electronic states, extrapolated to no smearing. In those the program solves a few k-points and interpolates to the rest, which isn't its default, and the search's trials take a coarser mesh. The other cells' meshes are about as dense. The other methods are such single points on r²SCAN's lowest structures, scaled to their own volume of Mo: PBEsol (480 eV, lengths × 0.9932) and RPBE (480 eV, lengths × 1.008). Neighbours are an element's atoms up to 1.25 times as far as its nearest. A segregation energy is a form's energy less that of the guest's lowest form in the perfect crystal, so a negative one means that the interface binds it. Whether the guest would dissolve or precipitate isn't tested.", "known_errors": "In our tests on 6 cases at interfaces, twice the area moved the lowest segregation energy by 0.04 eV on average (8% of the mean size, and at most 0.11 eV), and the change in the work of separation by 0.07 eV on average (8% of the mean size, and at most 0.18 eV). Harder searches on other potentials found a form over 0.05 eV lower, in the bulk or at the interface, in none of 20 random cases, and on the faces in 4 of 20. None of those tests had a compound wire or SiO2. ", "lab_check": "Too few measurements could be compared to pass or fail our segregation energies at interfaces. Against the only one, a loosely measured enthalpy at Al's interface with Al₂O₃, r²SCAN bound the guest too weakly, by 57% of the measured size.", "clean_interface": {"method": "r²SCAN", "surface_cells_of_wire_and_partner": [12, 10], "angle_between_their_shortest_lattice_vectors_deg": 26.2, "wire_strain_percent": 0, "partner_principal_strains_percent": [-1.9, -4.1], "wire_thickness_A": 13.4, "partner_thickness_A": 8.8, "wire_atoms_in_a_full_layer": 12, "wire_atoms_added_at_the_interface": -2, "wires_outer_layers": [{"atoms": 10, "spacing_from_the_partners_first_layer_A": 2.15}], "pairs_across_the_interface": {"Mo-N": {"shortest_A": 2.19, "within_2.7_A": {"pairs_per_nm2": 11.9, "mean_A": 2.21}}, "Mo-Ti": {"shortest_A": 2.7, "within_3.77_A": {"pairs_per_nm2": 47.5, "mean_A": 2.96}}}, "parted_face": "The faces keep the interface's own arrangement or number of atoms, so they aren't both perfect.", "work_of_adhesion_against_a_perfect_face_J_m2": 2.2, "work_of_parting_one_layer_within_the_wire_J_m2": 5.0, "found_by": "learned potentials' searches over translations and the number of the wire's atoms, with the lowest forms relaxed in r²SCAN. The orientation and termination were chosen, and the interface was kept sharp."}, "in_the_perfect_crystal": [{"form": "in place of Mo", "r²SCAN": {"site_without_the_guest": {"neighbours": "14 Mo at a mean 2.91 Å", "Voronoi_volume_A3": 15.6}, "guest_to_neighbours_A": {"Mo": [2.75, 2.75, 2.75, 2.75, 2.76, 2.76, 2.76, 2.76, 3.12, 3.12, 3.12, 3.12, 3.12, 3.12]}, "guest_Voronoi_volume_A3": 15.9, "largest_move_of_the_host_A": 0.03, "guest_Bader_charge_e": -0.57}}], "at_the_interface": [{"form": "interstitial, 1.6 Å from the plane", "such_places_per_nm2": 1.19, "r²SCAN": {"nearest_site_of_the_clean_cell_A": 2.14, "guest_to_neighbours_A": {"Mo": [2.48, 2.48, 2.49, 2.49, 2.58, 2.58, 2.78, 2.78], "Ti": [2.55], "N": [3.39, 3.39, 3.43, 3.43]}, "guest_Voronoi_volume_A3": 13.4, "largest_move_of_the_host_A": 0.35, "guest_Bader_charge_e": -0.99, "segregation_energy_eV": -1.12}}, {"form": "interstitial, 1.6 Å from the plane", "such_places_per_nm2": 2.37, "r²SCAN": {"nearest_site_of_the_clean_cell_A": 1.95, "guest_to_neighbours_A": {"Mo": [2.44, 2.44, 2.51, 2.57, 2.57, 2.59, 2.68, 2.93], "Ti": [2.57], "N": [3.3, 3.42, 3.45, 3.46]}, "guest_Voronoi_volume_A3": 13.6, "largest_move_of_the_host_A": 0.52, "guest_Bader_charge_e": -0.97, "segregation_energy_eV": -0.79}}, {"form": "in place of Mo, 3.2 Å from the plane", "such_places_per_nm2": 2.37, "r²SCAN": {"site_without_the_guest": {"neighbours": "12 Mo at a mean 2.88 Å", "Voronoi_volume_A3": 16.6}, "guest_to_neighbours_A": {"Mo": [2.63, 2.7, 2.71, 2.74, 2.74, 2.75, 2.76, 2.77, 3.09, 3.11, 3.14, 3.24]}, "guest_Voronoi_volume_A3": 16.4, "largest_move_of_the_host_A": 0.1, "guest_Bader_charge_e": -0.57, "segregation_energy_eV": -0.47}}, {"form": "in place of Mo, 1.4 Å from the plane", "such_places_per_nm2": 2.37, "r²SCAN": {"site_without_the_guest": {"neighbours": "1 N at a mean 2.22 Å, 7 Mo at a mean 2.87 Å and 4 Ti at a mean 2.95 Å", "Voronoi_volume_A3": 16.0}, "guest_off_that_site_A": 0.75, "guest_to_neighbours_A": {"Mo": [2.47, 2.57, 2.62, 2.64, 2.87, 2.89, 3.0], "Ti": [2.59, 3.16], "N": [2.85, 3.25, 3.54]}, "guest_Voronoi_volume_A3": 16.1, "largest_move_of_the_host_A": 0.15, "guest_Bader_charge_e": -0.66, "segregation_energy_eV": -0.27}}, {"form": "in place of Mo, 1.4 Å from the plane", "such_places_per_nm2": 2.37, "r²SCAN": {"site_without_the_guest": {"neighbours": "1 N at a mean 2.19 Å, 7 Mo at a mean 2.89 Å and 4 Ti at a mean 2.94 Å", "Voronoi_volume_A3": 16.6}, "guest_off_that_site_A": 0.67, "guest_to_neighbours_A": {"Mo": [2.53, 2.62, 2.63, 2.75, 2.78, 3.08, 3.12], "Ti": [2.61, 3.25], "N": [2.75, 3.39]}, "guest_Voronoi_volume_A3": 17.0, "largest_move_of_the_host_A": 0.25, "guest_Bader_charge_e": -0.68, "segregation_energy_eV": -0.21}}, {"form": "interstitial, 1.6 Å from the plane", "such_places_per_nm2": 2.37, "r²SCAN": {"nearest_site_of_the_clean_cell_A": 1.47, "guest_to_neighbours_A": {"Mo": [2.45, 2.47, 2.51, 2.55, 2.58, 2.67, 2.78], "Ti": [2.49], "N": [3.17, 3.33, 3.34, 3.52]}, "guest_Voronoi_volume_A3": 14.2, "largest_move_of_the_host_A": 1.03, "guest_Bader_charge_e": -0.96, "segregation_energy_eV": 0.06}}], "lowest_form": {"segregation_energy_eV": {"r²SCAN": -1.12, "PBEsol": -1.13, "RPBE": -1.0}, "agreement": "The methods agree on the sign. In r²SCAN, PBEsol and RPBE the interface binds the guest. They span 0.13 eV, or 12% of the largest."}, "cohesion": {"method": "The cell is parted between its two materials by 13 Å of vacuum, with a dipole correction, and relaxed. The change in the work of separation is the guest's energy on the faces less that in its lowest form at the interface (Rice and Wang's measure), so a positive one strengthens it and a negative one embrittles it. This is ideal brittle parting, with no plasticity, and it matters only as far as the guest gathers there. r²SCAN relaxed 3 of the potential's forms on the faces. The two materials stay joined at the cell's second interface.", "lab_check": "This sort missed its lab check, of the sign of a guest's effect on adhesion. With the guest in the lowest form that counted on either face, r²SCAN (in some cases r²SCAN+rVV10) had the right sign in 12 of 13 cases where it lowers a measured adhesion, and in 6 of 11 where it raises one (3 of 11 before we found values on oxides' faces unsound, and stopped counting them). With the guest kept on the wire's face those were 9 of 13 and 9 of 11. Most of the measurements are loose, and a bare face can be far more reactive than a real one.", "doubts": ["Some of these results are doubtful; see the notes after them."], "with_the_guest_on_the_face_of_the_wire": {"form": "added, in the outermost plane of the face of Mo", "r²SCAN": {"guest_to_neighbours_A": {"Mo": [2.72, 2.72, 2.73, 2.73, 2.8, 2.8, 3.07, 3.07]}, "largest_move_of_the_host_A": 0.14, "guest_Bader_charge_e": -0.74, "change_in_work_function_eV": 0.13, "segregation_energy_eV": -3.0}, "change_in_work_of_separation_eV_per_guest": {"r²SCAN": -1.88, "PBEsol": -1.74, "RPBE": -1.73}, "at_this_coverage": {"r²SCAN": {"J_m2": -0.36, "percent_of_the_clean_work": -12.0}}, "agreement": "The methods agree on the sign. In r²SCAN, PBEsol and RPBE it lowers the work of separation of the interface. They span 0.15 eV, or 8% of the largest."}, "with_the_guest_on_the_face_of_the_other_material": {"form": "added, 1.8 Å beyond the outermost plane of the face of TiN", "r²SCAN": {"guest_to_neighbours_A": {"N": [1.97]}, "largest_move_of_the_host_A": 0.16, "guest_Bader_charge_e": -0.29, "change_in_work_function_eV": 0.84, "segregation_energy_eV": 0.72}, "change_in_work_of_separation_eV_per_guest": {"r²SCAN": 1.84, "PBEsol": 2.11, "RPBE": 1.77}, "at_this_coverage": {"r²SCAN": {"J_m2": 0.35, "percent_of_the_clean_work": 11.8}}, "agreement": "The methods agree on the sign. In r²SCAN, PBEsol and RPBE it raises the work of this parting, which isn't the easiest. They span 0.34 eV, or 16% of the largest."}, "notes_on_the_results": {"doubts": ["So its faces are metastable, and the value of a guest that disturbs them is unsure by up to about 1.6 eV."]}}, "structure": {"about": "The lowest form at the interface, relaxed in r²SCAN, in Å, from the guest outwards. The interface is normal to z.", "cell": [[8.186, 0.0, 0.0], [1.819, 10.29, 0.0], [0.0, 0.0, 22.202]], "atoms": "Ge 0.00 0.00 0.00; Mo 0.40 -2.37 0.64; Mo -0.39 2.37 0.64; Mo -1.00 -1.42 -1.78; Mo 1.01 1.41 -1.78; Ti 0.00 0.00 2.55; Mo 2.52 0.04 0.52; Mo -2.52 -0.04 0.53; Mo -1.80 1.29 -1.68; Mo 1.80 -1.29 -1.68; N -2.06 0.00 2.69; N 2.06 0.01 2.69; N 0.07 -2.06 2.74; N -0.07 2.07 2.74; Mo 0.00 0.00 -3.91; Ti -2.00 -2.06 2.69; Ti 2.01 2.07 2.69; Ti 2.12 -2.08 2.74; Ti -2.12 2.09 2.74; Mo -3.65 -1.27 -1.67; Mo 3.66 1.27 -1.67; Mo 0.02 3.90 -1.63; Mo -0.02 -3.90 -1.63; Mo -1.71 -4.06 0.66; Mo 1.71 4.07 0.66; Mo -0.90 2.59 -3.88; Mo -2.73 0.01 -3.90; Mo 0.91 -2.59 -3.89; Mo 2.73 -0.01 -3.90; N 0.00 0.00 4.78; Ti -4.09 0.00 2.74; Mo -4.28 -2.40 0.56; Mo 4.29 2.40 0.56; Mo -2.73 3.81 -1.65; Mo 2.73 -3.81 -1.65; Mo -1.99 4.55 0.68; Ti 0.10 -4.15 2.82; Ti -0.10 4.15 2.82; Mo 2.00 -4.55 0.68; Mo -1.83 -2.59 -3.92; Mo 1.83 2.59 -3.92; Mo -2.82 -3.89 -1.68; Mo 2.83 3.90 -1.68; Ti -2.05 0.00 4.84; Ti 2.05 0.01 4.84; Ti 0.05 -2.04 4.85; Ti -0.05 2.05 4.86; N -4.04 -2.07 2.76; N 4.05 2.08 2.76; N -1.94 -4.09 2.82; N 1.95 4.10 2.82; N 2.14 -4.14 2.85; N -2.14 4.14 2.85; N -2.00 -2.05 4.84; N 2.00 2.06 4.84; N 2.09 -2.05 4.88; N -2.09 2.06 4.88; Mo -3.61 2.57 -3.90; Mo 3.62 -2.57 -3.90; Mo 0.91 1.29 -6.12; Mo -0.91 -1.29 -6.12; N 4.09 0.00 4.86; Ti -4.00 -4.10 2.81; Ti 4.01 4.11 2.81; N 0.09 -4.11 4.93; N -0.09 4.12 4.93; Mo -1.80 1.28 -6.11; Mo 0.91 5.14 -3.87; Mo 1.80 -1.28 -6.11; Ti -4.05 -2.06 4.87; Ti 4.05 2.06 4.88; Ti -1.95 -4.10 4.92; Ti 1.95 4.10 4.92; Mo -1.82 5.14 -3.89; Mo 1.82 -5.14 -3.89; Ti 2.13 -4.12 4.94; Ti -2.13 4.12 4.94; Ti 0.00 0.00 7.00; Mo -3.63 -1.29 -6.10; Mo 3.63 1.29 -6.10; Mo -0.01 -3.86 -6.11; Mo 0.01 3.86 -6.11; N 2.05 0.00 7.00; N -2.05 0.00 7.00; N 0.05 -2.05 7.01; N -0.05 2.06 7.01; N -4.00 -4.11 4.94; Ti -2.01 -2.04 7.01; N 4.00 4.12 4.94; Ti 2.01 2.05 7.01; Ti 2.10 -2.04 7.06; Ti -2.10 2.05 7.06; Mo -2.73 3.86 -6.10; Mo 2.73 -3.86 -6.10; Mo -2.72 -3.87 -6.11; Mo 2.72 3.87 -6.11; Ti 4.09 0.00 7.03; Ti 0.10 -4.10 7.08; Ti -0.10 4.11 7.09; N -4.05 -2.05 7.05; N 4.05 2.06 7.05; Mo 0.00 0.00 -8.40; N -1.96 -4.11 7.06; N 1.96 4.12 7.06; N 2.14 -4.11 7.10; N -2.14 4.12 7.10; Mo 2.72 -0.04 -8.30; Mo -2.72 0.04 -8.30; Mo 0.91 -2.60 -8.35; Mo -0.91 2.60 -8.35; Mo -1.79 -2.57 -8.36; Mo 1.79 2.58 -8.36; N 0.00 0.00 9.00; Ti -4.01 -4.10 7.08; Ti 4.01 4.11 7.07; Ti 0.05 -2.00 9.13; Ti -0.06 2.01 9.13; Mo 3.63 -2.55 -8.29; Mo -3.63 2.55 -8.29; Ti 2.08 0.06 9.18; Ti -2.08 -0.05 9.18; N -2.00 -2.05 9.06; N 2.00 2.06 9.06; N 2.07 -2.00 9.22; N -2.07 2.01 9.22; Mo -0.91 -5.14 -8.37; Mo 1.79 -5.14 -8.30; Mo -1.79 5.14 -8.31; N 4.09 0.00 9.18; N 0.08 -4.08 9.26; N -0.08 4.09 9.26; Ti -1.93 -4.09 9.18; Ti 1.93 4.10 9.18; Ti 2.10 -4.14 9.23; Ti -2.10 4.15 9.23; Ti -4.08 -2.10 9.27; Ti 4.08 2.11 9.27; Mo -0.94 -1.28 -10.47; Mo 0.93 1.28 -10.47; Mo 1.79 -1.40 -10.63; Mo -1.79 1.40 -10.63; N -4.00 -4.10 9.26; N 4.00 4.11 9.26; Mo 3.59 1.22 -10.43; Mo -3.59 -1.21 -10.43; Mo 2.79 -3.84 -10.38; Mo -2.79 3.85 -10.38; Mo 0.00 -3.92 -10.74; Mo -0.01 3.92 -10.74; Mo -2.80 -3.85 -10.45; Mo 2.80 3.85 -10.45"}, "run_times": ["relaxations with the learned potential PET-MAD, which propose the guest's sites, 3 runs (128 to 150 atoms): 70 to 183 s each on 16 vCPUs (AMD EPYC, Intel Xeon).", "r²SCAN relaxation, 14 runs (128 to 151 atoms): 151 to 989 s each on 8 vCPUs (AMD EPYC, AMD EPYC 9755, Intel Xeon).", "r²SCAN single point, with a search for lower electronic states, in the DFT code, 2 runs (128 to 150 atoms): 35 to 75 s each on one H200.", "r²SCAN single point, with a search for lower electronic states, in the DFT code, 11 runs (128 to 151 atoms): 462 to 2,317 s each on 16 vCPUs (AMD EPYC, Intel Xeon).", "PBEsol stresses of the perfect crystal, for its lattice, in the DFT code (1 atoms): 5 s on 16 vCPUs (AMD EPYC).", "PBEsol single point, with a search for lower electronic states, in the DFT code, 3 runs (128 to 151 atoms): 269 to 1,270 s each on 16 vCPUs (AMD EPYC, AMD EPYC 9755, Intel Xeon).", "RPBE stresses of the perfect crystal, for its lattice, in the DFT code (1 atoms): 4 s on 16 vCPUs (AMD EPYC).", "RPBE single point, with a search for lower electronic states, in the DFT code, 3 runs (128 to 151 atoms): 164 to 447 s each on 16 vCPUs (AMD EPYC, Intel Xeon).", "PBEsol single point, with a search for lower electronic states, in the DFT code, 2 runs (150 atoms): 24 to 35 s each on one H200.", "RPBE single point, with a search for lower electronic states, in the DFT code, 2 runs (150 atoms): 24 to 41 s each on one H200.", "r²SCAN relaxation (150 atoms): 21 s on one H200.", "r²SCAN relaxation, 4 runs (150 to 151 atoms): 294 to 1,999 s each on 16 vCPUs (AMD EPYC, AMD EPYC 9755, Intel Xeon).", "r²SCAN single point, with a search for lower electronic states, in the DFT code, in which at least one calculation stopped for want of memory: 131 s on 16 vCPUs (Intel Xeon).", "r²SCAN single point, with a search for lower electronic states, in the DFT code (151 atoms): 818 s on 32 vCPUs (AMD EPYC).", "PBEsol single point, with a search for lower electronic states, in the DFT code, 2 runs (151 atoms): 41 to 43 s each on one H100.", "RPBE single point, with a search for lower electronic states, in the DFT code, 2 runs (151 atoms): 43 to 48 s each on one H100."]}